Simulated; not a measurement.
{"formula": "PdSiS3", "space_group": "C2/m", "property": "band gap", "method": {"name": "HSE06, without phonons or spin–orbit coupling, but for the values that name the coupling", "program": "dft", "known_error": "In our tests on nine compounds of Pd, Pt or Ir without moments, none an oxide, fluoride or chloride, HSE06 missed the measured gap by 0.3 eV on average, either way."}, "notes": ["HSE06's band edges were sought on its k-mesh, at points where the ground state's bands lie at or near their edges, and where its own levels pointed to a narrower gap. So a place that symmetry doesn't fix is usually taken from those bands, and is only rough.", "Coordinates of k are in the reciprocal axes of the conventional cell."], "values": {"band_gap_eV": 2.33, "gap_type": "indirect", "valence_top_at": "near k = (0.24, 0, 0.43)", "conduction_bottom_at": "near k = (0.05, 0.23, −0.51)", "least_direct_gap_eV": 2.63, "least_direct_gap_at": "near k = (0.2, 0.2, −0.53)", "band_gap_with_spin_orbit_eV": 2.32}, "structure": {"cell": {"a": 14.015, "b": 3.403, "c": 9.081, "beta": 106.8}, "sites": [["Pd", "4i", 0.1103, 0, 0.4735], ["Si", "4i", 0.4153, 0, 0.196], ["S", "4i", 0.1262, 0, 0.9548], ["S", "4i", 0.3251, 0, 0.3495], ["S", "4i", 0.4264, 0, 0.71]], "relaxed_in": "r²SCAN+rVV10", "starting_structure": "a calculated one, made by putting other elements into a structure from the Materials Project or the Crystallography Open Database and relaxing it with the learned potential PET-OMat"}, "ground_state": {"method": "r²SCAN+rVV10", "program": "dft", "energy_above_hull_meV_per_atom": 16, "band_gap_eV": 1.33, "magnetic_order": "none"}, "notes_on_the_results": {"notes": ["The gap with spin–orbit coupling is HSE06's, less the 0.01 eV that the coupling takes from the gap in r²SCAN on this structure."]}, "run_times": {"this_property": ["HSE06 single point with band energies (10 atoms, 81 k-points, bands at 9 k-points): 18 s on 16 vCPUs (AMD EPYC).", "r²SCAN single point, 2 runs (10 atoms): 6 s (60 k-points) and 17 s (225 k-points) on 4 vCPUs (Intel Xeon 6975P-C).", "r²SCAN single point with band energies, 3 runs (10 atoms, 60 k-points): from 11 s (bands at 60 k-points) to 15 s (bands at 104 k-points) on 4 vCPUs (Intel Xeon), summing to 37 s.", "r²SCAN+SOC single point with band energies (10 atoms, 60 k-points, with a search for the band edges over many further k-points): 11 s on 16 vCPUs (AMD EPYC).", "Together these used 12 vCPU-minutes.", "Of these, the runs added for a study of the band edges with spin–orbit coupling (methods run: r²SCAN, r²SCAN+SOC) used 6.9 vCPU-minutes.", "A calculation may also rest on runs that weren't added for it."]}}